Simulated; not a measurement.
{"formula": "Mg2SnSiN4", "space_group": "I-42m", "property": "dielectric response", "method": {"name": "r²SCAN perturbation theory, at 0 K", "program": "dft", "known_error": "In our tests against measurements, in r²SCAN, electronic permittivities of main-group and closed-shell compounds were typically 4% too high (65 crystals), and static ones under 20 were 4% off (85, mostly measured at room temperature)."}, "notes": ["The indices and the reflectance, at normal incidence, hold well below the gap and above the vibrations, and the polarisability is by Clausius and Mossotti's relation. A single permittivity is a mean over directions, and the single index and the reflectance follow from the mean electronic permittivity. The principal indices are listed lowest first, and the birefringence is their spread.", "Tensors have x along a and y in the plane of a and b, and a Born tensor is that of the atom at its site's listed position, with a row for each direction of the field.", "The listed frequencies are harmonic, at Γ and transverse, with each degenerate set given once. Stability away from Γ wasn't calculated.", "The static permittivity is for a cell that keeps its shape, so it leaves out any part from a piezoelectric strain.", "The values leave out spin–orbit coupling.", "The remaining notes are on the crystal's structure and ground state.", "The gap in r²SCAN is typically 20 to 30% too narrow, by our tests."], "caution": "Some of these results are doubtful; see the notes after them.", "structure": {"cell": {"a": 4.511, "c": 9.482}, "sites": [["Mg", "4d", 0, 0.5, 0.25], ["Sn", "2a", 0, 0, 0], ["Si", "2b", 0, 0, 0.5], ["N", "8i", 0.2196, 0.2196, 0.3866]], "relaxed_in": "r²SCAN", "starting_structure": "a calculated one from the Alexandria database"}, "values": {"static_permittivity": 8.94, "electronic_permittivity": 4.94, "ionic_permittivity": 4.0, "refractive_index": 2.22, "principal_refractive_indices": [2.104, 2.279, 2.279], "birefringence": 0.175, "reflectance_below_the_gap": 0.144, "electronic_polarisability_Å3_per_formula_unit": 13.1, "static_permittivity_tensor": [[9.54, 0, 0], [0, 9.54, 0], [0, 0, 7.72]], "electronic_permittivity_tensor": [[5.2, 0, 0], [0, 5.2, 0], [0, 0, 4.43]], "born_charges_e": [{"site": "Mg", "mean": 1.91, "tensor": [[1.7, -0.12, 0], [0.12, 1.7, 0], [0, 0, 2.31]]}, {"site": "Sn", "mean": 3.27, "tensor": [[3.66, 0, 0], [0, 3.66, 0], [0, 0, 2.49]]}, {"site": "Si", "mean": 2.98, "tensor": [[3.48, 0, 0], [0, 3.48, 0], [0, 0, 1.99]]}, {"site": "N", "mean": -2.52, "tensor": [[-2.64, -0.52, 0.31], [-0.52, -2.64, 0.31], [0.13, 0.13, -2.28]]}], "infrared_active_frequencies_cm-1": [212, 231, 363, 418, 471, 530, 575, 624, 732, 779], "permittivity_that_each_adds": [0.17, 0.1, 0.02, 0.65, 0.47, 0.23, 0.92, 0.31, 0.9, 0.21], "other_optical_frequencies_cm-1": [322, 513, 610, 623, 767], "highest_polar_longitudinal_frequency_cm-1": 864}, "ground_state": {"method": "r²SCAN", "program": "dft", "energy_above_hull_meV_per_atom": 74, "magnetic_order": "none"}, "notes_on_the_results": {"notes": ["The k-mesh may be coarse for the vibrations. It wasn't refined further, since a small error in their forces would change the static permittivity by under 4%.", "Of the 4.00 that the ions add to the mean permittivity, 0.92 comes from the vibration at 575 cm⁻¹ (kinetic energy 78% N and 12% Si), 0.90 from that at 732 cm⁻¹ (70% N and 29% Si) and 0.65 from that at 418 cm⁻¹ (38% Si, 29% Mg, 23% N and 11% Sn). The lowest vibration that adds 0.1 or more is at 212 cm⁻¹ (43% Mg, 38% Sn and 19% N), and adds 0.17. The polar vibrations' mean frequency, weighted by what each adds and taken over inverse squares, is 468 cm⁻¹.", "The lowest optical vibration's kinetic energy is 43% Mg, 38% Sn and 19% N, and the highest one's 68% N and 32% Si."]}, "run_times": {"this_property": ["r²SCAN DFPT Γ-point phonons, permittivity and Born charges with their ground state (8 atoms, 147 k-points, further k-points of its own for the field's response): 53 s on 4 vCPUs (Intel Xeon Platinum 8259CL)."]}}